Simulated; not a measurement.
{"formula": "Lu4Hf3O12", "space_group": "P-1", "property": "point defect", "of": {"defect": "Lu vacancy", "site": ["Lu", "2i", 0.3063, 0.1349, 0.6112]}, "method": {"name": "r²SCAN supercell at one k-point, searched from several starting structures in PBEsol, corrected for its size, and set against HSE06's band edges", "program": "VASP 6.6.1, with our DFT code for the band edges and the permittivity, and pydefect 0.10.1 for the correction"}, "notes": ["The band edges are HSE06's, by our DFT code, 6.2 eV apart. Aligned by the mean electrostatic potential, HSE06's valence-band top lies 0.82 eV below r²SCAN's, and its conduction-band bottom 0.32 eV above r²SCAN's, whose gap is 5.06 eV with the supercell's settings. These values leave out spin–orbit coupling, which narrows the ground state's gap by 0.15 eV. Unless it is said below, a deep level stays put while those edges move, so its depth changes by that edge's shift.", "Only the nearest neighbours are listed, so longer bonds may be left out.", "The remaining notes are on the crystal's structure and ground state.", "The gap in r²SCAN is typically 20 to 30% too narrow, by our tests.", "With spin–orbit coupling a gap in r²SCAN is usually too narrow, so it needn't be nearer the real one than the gap without."], "caution": "Some of these results are doubtful; see the notes after them.", "values": {"stable_charges": null, "transition_levels": null, "formation_energy_with_fermi_level_at_valence_band_top_eV": null, "formation_energy_with_fermi_level_in_mid_gap_eV": null}, "structure": {"cell": {"a": 6.237, "b": 6.259, "c": 6.438, "alpha": 99.86, "beta": 98.75, "gamma": 99.48}, "sites": [["Lu", "2i", 0.3063, 0.1349, 0.6112], ["Lu", "2i", 0.3882, 0.6986, 0.8662], ["Hf", "1a", 0, 0, 0], ["Hf", "2i", 0.1509, 0.6039, 0.3291], ["O", "2i", 0.0284, 0.6771, 0.8864], ["O", "2i", 0.0822, 0.9185, 0.3075], ["O", "2i", 0.1721, 0.4267, 0.5736], ["O", "2i", 0.3157, 0.0699, 0.941], ["O", "2i", 0.4142, 0.5812, 0.1787], ["O", "2i", 0.4149, 0.8116, 0.5681]], "relaxed_in": "r²SCAN", "starting_structure": "a guess, made by putting other elements into another crystal's structure, and relaxing or resizing it with learned potentials"}, "ground_state": {"method": "r²SCAN", "program": "our DFT code", "energy_above_hull_meV_per_atom": 0, "magnetic_order": "none"}, "notes_on_the_results": {"notes": ["Charges from +3 to −3 were calculated, in a supercell of 76 atoms whose images lie 9.5 Å apart. There, at one mean-value k-point, away from Γ, VASP relaxed 64 defect structures with PBEsol, and then, with r²SCAN, the best at each charge that the defect held. A relaxation stops, often at its first step in the second functional, once it is predicted to gain under 4 meV more in the first or 8 meV in the second, and that gain is counted. One that runs out of steps may have up to 50 meV left. The size correction (after Kumagai and Oba) uses a static permittivity of 16.2 to 19.9 by axis. Of two sites it is on the one that is lowest at a charge of −3, by 0.26 eV in PBEsol. Its other charges were started only there, and on another site its levels may differ.", "The defect's levels aren't settled, since r²SCAN puts Lu's 4f levels so high that they make much of the valence-band top, and would take a hole that belongs elsewhere.", "What follows is what came out all the same, and none of it is settled. As the Fermi level rises through the gap, the defect's charge goes from +3 to +1, then 0, then −2, then −3. (+3/+1) isn't settled: at a charge of +2, its electron might trap itself in so polar a crystal, and no distortion that would trap it was calculated. Whatever that state's energy, the charges +3 and +1 cross 0.73 eV above the valence-band top and 5.47 eV below the conduction-band bottom. The charge of +1 may not be stable at all, since the state at a charge of +2 may lie lower. (+1/0) lies 1.25 eV above the valence-band top and 4.95 eV below the conduction-band bottom. (0/−2) isn't settled: it comes out 1.42 eV above the valence-band top and 4.78 eV below the conduction-band bottom, but would move towards the trapped hole's level by as much as that one is too deep, divided by its change of charge. The crossing (0/−3) doesn't depend on that, and lies 1.53 eV above the valence-band top. (−2/−3) lies 1.74 eV above the valence-band top and 4.46 eV below the conduction-band bottom: its hole traps itself on a single O (one with 1 Hf and 2 Lu neighbours). That comes from the closed shell's own orbital, counted from the band edge, which avoids the self-interaction that spreads such a carrier. This level moves with that edge, so HSE06's shift is no part of its depth.", "At a charge of −3, its 7 nearest O (at first 2.17 to 2.54 Å away) move by up to 0.3 Å outwards. At a charge of 0, with one unpaired electron and 83% of the atoms' spin on two O, one O atom nearby moves 2.2 Å, and then has 1 O at 1.37 Å. At a charge of +1, one O atom nearby moves 2.1 Å, into the empty site, and then has 2 O at 1.46 to 1.50 Å. At a charge of +3, one O atom nearby moves 1.8 Å, into the empty site, and then has 2 O at 1.40 to 1.49 Å, while one other O atom moves 1.1 Å towards the site, and 4 atoms have between them formed 3 O–O bonds of 1.40 to 1.50 Å. At a charge of −2 the defect has the trapped hole. 72% of its orbital is on one O. The O's bond to Hf, of 2.02 Å, lengthens by 0.20 Å, and its 2 bonds to Lu, of 2.12 to 2.17 Å, lengthen by 0.10 Å.", "At a charge of −1 it can rearrange, but the best such structure that was found misses being stable by 0.16 eV where it comes nearest: one O atom nearby moves 1.1 Å, and then has 1 O at 1.52 Å.", "Formation energy, not settled: 1.15 eV with the Fermi level in mid-gap (3.17 eV at the valence-band top and −8.14 eV at the conduction-band bottom), under the conditions of growth that favour the defect most, with a chemical potential, counted from the element at 0 K, of −8.10 eV for Lu, in equilibrium with O₂ gas at 1000 K and 1 bar and solid HfO₂ from the Materials Project. Under the conditions that favour it least, it costs 7.07 eV more. Where the energy is below zero, the defect would form until it had moved the Fermi level.", "At a charge of −2 the defect can capture an electron from the conduction-band bottom, which frees 4.46 eV. Its luminescence isn't settled, since its levels aren't, so these numbers are only for information. The atoms then move, by 3.7 amu^½ Å in mass-weighted distance, and give 1.31 eV to phonons, so the emission peaks at 3.15 eV. Of that relaxation, 0.41 eV is the correction for the cell's size, mostly for the ions' polarisation beyond it. The motion and its forces are only those within the cell. By the forces that set off that motion, the phonons' mean energy is 47 meV, and so the Huang–Rhys factor is 28. That makes the band 0.58 eV wide at half its height in the cold, and 0.69 eV at 300 K. The two states' parabolas cross 1.9 eV up, which is the classical barrier to capture without light. Any error in HSE06's gap passes into these energies.", "At a charge of +2 at least one starting structure didn't settle, or rearranged the whole cell, and is left out. At a charge of −1 or above, the vacancy's holes can bond the anions around it in many ways. So further starting structures brought those anions together, or moved one towards the empty site. The most promising new structures, if any, were also relaxed in r²SCAN, and count where it finds them clearly lower. A still lower one isn't ruled out.", "These further numbers aren't settled. A state at a charge of +2 isn't counted, since this method can't put a further, loosely held hole on the same footing as the trapped first one. If it is counted, then by r²SCAN's own states, at +3, +2, +1, 0, −1, −2 and −3, without the trapped one, the metastable (+3/+2) lies 1.38 eV above the valence-band top. A carrier in a wide orbital is counted from its band edge there, and moves with it from r²SCAN to HSE06. The energy of so spread a hole depends on the cell. At its one k-point, the perfect crystal's highest filled level lies 0.05 eV below the valence-band top."], "on_the_method": {"known_error": "This sort of defect wasn't checked systematically, but donors' levels deeper than 0.1 eV were 0.4 eV from measured ones on average, and anion vacancies' 0.6 eV; formation energies were 0.5 eV off for Schottky and Frenkel pairs, nearly all in halides, and a like calculation of neutral oxygen vacancies was 0.8 eV off."}}, "run_times": {"this_property": ["Our DFT code, r²SCAN single point (19 atoms, 48 k-points): 23 s on 4 vCPUs (AMD EPYC).", "Our DFT code, HSE06 single point with band energies (19 atoms, 3×3×3 k-mesh, bands at 6 k-points): 2.7 min on 16 vCPUs (AMD EPYC).", "Our DFT code, r²SCAN single point with band energies (19 atoms, 100 k-points, bands at 4 k-points): 15 s on 16 vCPUs (AMD EPYC).", "Our DFT code, r²SCAN DFPT Γ-point phonons, permittivity and Born charges with their ground state (19 atoms, 48 k-points, further k-points of its own for the field's response): 81 s on 16 vCPUs (AMD EPYC).", "pydefect, finite-size charge corrections, 78 runs: 2 to 7 s each on 4 vCPUs, summing to 3.2 min.", "Its runs, timed or not, include those on the perfect crystal, and any on an element, but not those behind its hull of competing phases."]}}